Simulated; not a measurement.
{"formula": "Ba2MgIn3Ge4", "space_group": "P-4m2", "property": "relaxed structure and formation energy", "method": {"name": "r²SCAN", "program": "dft", "known_error": "On alloys and other crystals with few anions or none in our tests, it missed measured formation enthalpies by 0.05 eV per atom and volumes by 1.5% on average. Its competing phases and elements may have used any of our builds. Put on one zero, their energies agreed within 0.13 meV per atom in nine of ten, but about one magnetic run in fifty ended in another state."}, "notes": ["A learned potential took the relaxation's first steps, and DFT finished it. No distortion of lower symmetry was looked for, except any that an order of spins or orbitals brings, so the crystal may be unstable against one.", "The hull is built from a list of measured and predicted phases of these elements, in the same method. Most of those were relaxed by a learned potential and then loosely by DFT, which in a few left the potential's cell as it was.", "The states at the Fermi level are averaged over about 0.1 eV.", "A label such as In1 counts that element's sites, in the structure's order.", "Our list of phases has no other structure of this formula, so none was compared."], "structure": {"cell": {"a": 4.996, "c": 10.641}, "sites": [["Ba", "2g", 0, 0.5, 0.2629], ["Mg", "1a", 0, 0, 0], ["In", "1b", 0.5, 0.5, 0], ["In", "2g", 0, 0.5, 0.6204], ["Ge", "1c", 0.5, 0.5, 0.5], ["Ge", "1d", 0, 0, 0.5], ["Ge", "2g", 0, 0.5, 0.8748]], "relaxed_in": "r²SCAN", "before_relaxation": {"source": "a calculated one from the Alexandria database", "space_group": "P-4m2", "cell": {"a": 5.015, "c": 10.853}, "sites": [["Ba", "2g", 0, 0.5, 0.2625], ["Mg", "1a", 0, 0, 0], ["In", "1b", 0.5, 0.5, 0], ["In", "2g", 0, 0.5, 0.6211], ["Ge", "1c", 0.5, 0.5, 0.5], ["Ge", "1d", 0, 0, 0.5], ["Ge", "2g", 0, 0.5, 0.8738]]}}, "values": {"formation_energy_eV_per_atom": -0.427, "energy_above_hull_meV_per_atom": 54, "cohesive_energy_eV_per_atom": 3.28, "band_gap_eV": 0.0, "states_at_fermi_level_per_eV_per_atom": 0.26, "unenhanced_sommerfeld_coefficient_mJ_per_K2_per_mol_of_atoms": 0.6, "density_g_per_cm3": 5.84, "volume_Å3_per_atom": 26.55, "magnetic_order": "none", "dimensions_of_bonding": 3, "is_polar": false, "nearest_neighbours_Å": {"In–Ge": 2.71, "Mg–Ge": 2.83, "Ba–Ge": 3.55}, "neighbours": {"Ba": "8 Ge (4 at 3.55 and 4 at 3.82 Å), 7 In (4 at 3.74, 2 at 3.75 and 1 at 3.81 Å) and 2 Mg at 3.75 Å [1 more Ge at 4.13 Å]", "Mg": "4 Ge at 2.83 Å, 4 In at 3.53 Å and 4 Ba at 3.75 Å", "In1": "4 Ge at 2.83 Å, 4 Mg at 3.53 Å and 4 Ba at 3.75 Å", "In2": "5 Ge (1 at 2.71 and 4 at 2.81 Å) and 5 Ba (4 at 3.74 and 1 at 3.81 Å)", "Ge1 and Ge2": "4 In at 2.81 Å, 4 Ge at 3.53 Å and 4 Ba at 3.55 Å", "Ge3": "3 In (1 at 2.71 and 2 at 2.83 Å), 2 Mg at 2.83 Å and 4 Ba at 3.82 Å [1 more Ba at 4.13 Å]"}, "lowest_mixture_of_other_formulas": [{"formula": "BaGe2", "space_group": "Pnma", "share_of_atoms": 0.375, "formation_energy_eV_per_atom": -0.631, "structure_is_from": "the Materials Project"}, {"formula": "BaIn4", "space_group": "I4/mmm", "share_of_atoms": 0.375, "formation_energy_eV_per_atom": -0.513, "structure_is_from": "the Materials Project"}, {"formula": "Mg2Ge", "space_group": "Fm-3m", "share_of_atoms": 0.15, "formation_energy_eV_per_atom": -0.351, "structure_is_from": "the Materials Project"}, {"formula": "Ge", "share_of_atoms": 0.1}], "energy_above_that_mixture_meV_per_atom": 54}, "notes_on_the_results": {"notes": ["The formation energy is relative to bcc Ba, hcp Mg, tetragonal In and diamond Ge.", "No moments survive from a start with parallel spins."]}, "run_times": {"relaxation_and_ground_state": ["The learned potential PET-MAD, first guess at the structure, which DFT may not use (10 atoms): 12 s on 4 vCPUs (AMD EPYC).", "r²SCAN single point, 4 runs (10 atoms): from 13 s (128 k-points, light settings) to 26 s (384 k-points) on 4 vCPUs (AMD EPYC), summing to 76 s.", "r²SCAN relaxation, 2 runs (10 atoms): 13 s (144 k-points, 5 steps) and 15 s (384 k-points, 4 steps) on 16 vCPUs (AMD EPYC).", "r²SCAN single point with band energies (10 atoms, 192 k-points, bands at 101 k-points): 16 s on 16 vCPUs (AMD EPYC).", "Together these used 18 vCPU-minutes."]}}